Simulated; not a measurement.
{"formula": "Na2CN2", "space_group": "C2/m", "property": "orbital make-up of the electronic states", "method": {"name": "r²SCAN, with Löwdin's projections of the states", "program": "our DFT code", "known_error": "In our tests on 61 crystals, our DFT code and VASP agreed within 0.05 eV on a centre and 1 point on a share nine times in ten, but another choice of orbitals often changes a share by 10 to 60% of itself, and typically moves a centre by 0.1 eV, or by 0.3 for an early metal's d and 0.7 for a metal's p."}, "notes": ["Our DFT code projects the states on free atoms' orbitals, made orthogonal by Löwdin's method, and our own script averages over energy, so counts and shares are approximate.", "A shell's centre is the mean energy of the middle 80% of its filled states, over all its element's atoms, and its marks are the means around their 10% and 90% points. Its count includes its share of the bonds, so a formally empty shell has one too.", "What a shell has below the lowest energy that is counted, as in the 2s bands of N, O and F, is left out, so its count can be short.", "Energies are from the valence-band top, and states are counted down to −12 eV. A shell may have gaps between its marks, so its centre is a mean and needn't be a level. Weight in a distant band can pull a mark far out, and the centre too.", "The shares of the highest filled and the lowest empty state are means over any states that are degenerate with them. Those within 0.3 eV can differ, since a flatter band nearby can outweigh that state.", "The remaining notes are on the crystal's structure and ground state.", "The gap in r²SCAN is typically 20 to 30% too narrow, by our tests."], "caution": "Some of these results are doubtful; see the notes after them.", "structure": {"cell": {"a": 5.016, "b": 4.953, "c": 5.439, "beta": 108.99}, "sites": [["Na", "4i", 0.3224, 0, 0.693], ["C", "2a", 0, 0, 0], ["N", "4i", 0.1625, 0, 0.2259]], "relaxed_in": "r²SCAN", "starting_structure": "a calculated one from the Materials Project"}, "values": {"filled_shells": {"C 2p": {"electrons_per_atom": 2.0, "centre_eV": -4.66, "lower_mark_eV": -5.3, "upper_mark_eV": -4.0}, "N 2p": {"electrons_per_atom": 4.1, "centre_eV": -2.78, "lower_mark_eV": -5.4, "upper_mark_eV": -0.3}}, "shares_within_0.3_eV_of_the_valence_band_top_percent": {"N 2p": 98, "the rest": 2}, "shares_within_0.3_eV_of_the_conduction_band_bottom_percent": {"N 2p": 1, "C 2p": 1, "the rest": 98}, "shares_of_the_highest_filled_state_percent": {"N 2p": 98, "the rest": 2}, "shares_of_the_lowest_empty_state_percent": {"N 2p": 1, "the rest": 99}}, "ground_state": {"method": "r²SCAN", "program": "our DFT code", "energy_above_hull_meV_per_atom": 0, "magnetic_order": "none"}, "notes_on_the_results": {"notes": ["The rest of the states lies in shells that aren't named, such as most elements' outer s, or in no orbital, as between the atoms. At the conduction-band bottom it is so large that the named shells are a poor description. Most metals' empty p shells aren't projected on, so their neighbours' counts and shares take in part of that weight.", "The remaining notes are on the crystal's structure and ground state.", "Only estimates put some other structures of this formula higher, so one may still be lower. They rest partly on a stored DFT result in ABINIT's r²SCAN, shifted by a fit to the scale of our DFT code's r²SCAN, and partly on a structure that a learned potential relaxed, and DFT didn't."]}, "run_times": {"this_property": ["Our DFT code, r²SCAN single point with density of states (5 atoms, 320 k-points, 2,816-point k-mesh for the density of states): 10 s on 16 vCPUs (AMD EPYC)."]}}